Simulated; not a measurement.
{"formula": "PbMoO4", "space_group": "I4_1/a", "property": "the optical frequencies, with the atoms that move in each", "method": {"name": "lattice dynamics at Γ, starting from the crystal as relaxed in HSE06", "program": "our DFT code", "run_in": "HSE06", "as_run": ["Our DFT code calculated the vibrations at Γ by perturbation theory in HSE06, for the relaxed crystal. The force constants come from a coarser k-mesh than usual, and are corrected by the change that r²SCAN shows between the two."], "in_general": "The harmonic frequencies at the zone centre of the primitive cell are calculated in the ground state's own method and magnetic order, for a metal or an insulator. They leave out the longitudinal shift, anharmonicity and the rest of the zone, so they can't show that a crystal is stable. Against 15 or more crystals' measurements, r²SCAN's and HSE06's highest frequency was typically 2 or 3% off, more if soft. Our DFT code gives the force constants, or VASP the forces on displaced atoms, from which our own scripts take them. The scripts impose the crystal's symmetry and the acoustic sum rule, and find the modes."}, "notes": ["Our DFT code calculated the vibrations at Γ by perturbation theory in HSE06, for the relaxed crystal. The force constants come from a coarser k-mesh than usual, and are corrected by the change that r²SCAN shows between the two."], "values": {"lowest_optical_vibration_at_Γ_in_cm⁻¹": 49, "highest_vibration_at_Γ_without_the_longitudinal_shift_in_cm⁻¹": 919}, "structure": {"origin_choice": 2, "cell": {"a": 5.468, "c": 12.167}, "sites": [["Pb", "4a", 0, 0.25, 0.125], ["Mo", "4b", 0, 0.25, 0.625], ["O", "16f", 0.1338, 0.0168, 0.7049]], "relaxed_in": "HSE06", "starting_structure": "a measured one from the Crystallography Open Database"}, "notes_on_the_results": {"notes": ["Optical vibrations at Γ in cm⁻¹, each with the element that has the largest share of its kinetic energy: 49 (×2, 93% Pb), 49 (43% Pb), 57 (80% Pb), 64 (×2, 36% O), 80 (58% Mo), 105 (×2, 47% Mo), 113 (×2, 90% O), 171 (100% O), 187 (×2, 82% O), 221 (100% O), 269 (84% O), 306 (×2, 81% O), 317 (99% O), 320 (100% O), 362 (96% O), 364 (×2, 91% O), 375 (96% O), 389 (100% O), 774 (×2, 76% O), 780 (80% O), 783 (×2, 76% O), 802 (74% O), 918 (100% O), 919 (100% O). In a polar crystal these are the transverse frequencies.", "Each element's frequency in cm⁻¹, if one of its atoms moved in every primitive cell, all in step, with the other atoms held, as a root mean square over sites and directions: Pb 61, Mo 404 and O 489. The root mean square of all the frequencies at Γ, with the three acoustic ones as zero, is 432 cm⁻¹."]}, "run_times": {"this_calculation": ["Our DFT code, HSE06 DFPT Γ-point phonons with their ground state (12 atoms, 3×3×3 k-mesh): 4.2 min on 16 vCPUs (Intel Xeon).", "Our DFT code, r²SCAN DFPT Γ-point phonons with their ground state, 2 runs (12 atoms): 88 s (75 k-points) and 1.9 min (3×3×3 k-mesh) on 16 vCPUs (Intel Xeon).", "Together these used 2.0 vCPU-hours."]}}